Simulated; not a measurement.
{"formula": "C14H14N2", "space_group": "P-1", "property": "spin–orbit splittings at the band edges", "method": {"name": "r²SCAN with spin–orbit coupling", "program": "dft", "known_error": "In our tests on 11 semiconductors with no atom heavier than tellurium, r²SCAN's split-off energies were typically 5% under the measured ones (in Carrier and Wei, arXiv:cond-mat/0403409), while its gaps are usually too narrow, and its spin splittings have had only one test against measurement (Sakano et al., arXiv:1205.3005)."}, "notes": ["The bands, and so the gap, were made self-consistent with spin–orbit coupling, with no atom moved.", "The crystal has an inversion, which with time reversal keeps every level twofold, so no band's spins are split.", "Coordinates of k are in the reciprocal axes of the conventional cell.", "The remaining notes are on the crystal's structure and ground state.", "In a crystal of molecules, the gap in r²SCAN+rVV10 was typically 35 to 45% narrower than by G₀W₀ in our tests."], "structure": {"cell": {"a": 7.057, "b": 7.769, "c": 10.581, "alpha": 80.07, "beta": 73.23, "gamma": 81.08}, "sites": [["C", "2i", 0.031, 0.2567, 0.082], ["C", "2i", 0.052, 0.2195, 0.3083], ["C", "2i", 0.1169, 0.294, 0.1756], ["C", "2i", 0.101, 0.8877, 0.6529], ["C", "2i", 0.1203, 0.8526, 0.8789], ["C", "2i", 0.1897, 0.9239, 0.7461], ["C", "2i", 0.22, 0.6978, 0.3336], ["C", "2i", 0.2857, 0.2238, 0.6587], ["C", "2i", 0.2795, 0.7823, 0.2043], ["C", "2i", 0.3223, 0.5369, 0.3721], ["C", "2i", 0.3577, 0.0387, 0.7026], ["C", "2i", 0.4409, 0.7089, 0.1111], ["C", "2i", 0.4586, 0.4514, 0.8504], ["C", "2i", 0.4839, 0.4622, 0.2785], ["H", "2i", 0.0813, 0.3128, -0.0216], ["H", "2i", 0.1233, 0.2446, 0.3805], ["H", "2i", 0.093, 0.7555, 0.4049], ["H", "2i", 0.1543, 0.9435, 0.5492], ["H", "2i", 0.1647, 0.5227, 0.572], ["H", "2i", 0.1866, 0.8813, 0.9524], ["H", "2i", 0.2344, 0.3794, 0.1468], ["H", "2i", 0.1808, 0.299, 0.7333], ["H", "2i", 0.1988, 0.9072, 0.177], ["H", "2i", 0.3336, 0.5121, 0.9215], ["H", "2i", 0.4224, 0.0351, 0.7855], ["H", "2i", 0.4748, 0.9884, 0.6202], ["H", "2i", 0.4367, 0.6614, 0.6918], ["H", "2i", 0.4883, 0.7754, 0.0102], ["N", "2i", 0.2609, 0.4545, 0.5012], ["N", "2i", 0.3392, 0.2893, 0.536]], "relaxed_in": "r²SCAN+rVV10", "starting_structure": "a measured one from the Crystallography Open Database"}, "values": {"r²SCAN_gap_without_the_coupling_eV": 2.98, "r²SCAN_gap_with_the_coupling_eV": 2.98, "valence_top_at": "near k = (0.01, 0.43, 0.01)", "conduction_bottom_at": "near k = (0.27, 0.07, 0.04)", "valence_spin_splitting_meV": 0, "valence_spin_splitting_coefficient_α_eV_Å": 0, "conduction_spin_splitting_meV": 0, "conduction_spin_splitting_coefficient_α_eV_Å": 0}, "ground_state": {"method": "r²SCAN+rVV10", "program": "dft", "energy_above_hull_meV_per_atom": 193, "magnetic_order": "none"}, "notes_on_the_results": {"notes": ["Without the coupling, neither edge is a threefold level that lies clear of the other bands, so no split-off energy is given.", "The remaining notes are on the crystal's structure and ground state.", "Its volume ends 9% smaller than in the measured structure from which it began. The calculation leaves out thermal and zero-point expansion."]}, "run_times": {"this_property": ["r²SCAN single point, 2 runs (60 atoms): 6 s (18 k-points) and 17 s (90 k-points) on 16 vCPUs (AMD EPYC).", "r²SCAN single point with band energies, 3 runs (60 atoms, 18 k-points): from 9 s (bands at 15 k-points) to 31 s (bands at 107 k-points) on 16 vCPUs (AMD EPYC), summing to 56 s.", "r²SCAN+SOC single point with band energies (60 atoms, 18 k-points, with a search for the band edges over many further k-points): 17 s on 16 vCPUs (AMD EPYC).", "Together these used 26 vCPU-minutes."]}}